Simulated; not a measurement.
{"fragment": "acac", "formula": "C5H7O2", "covered_by": "Si*, 6 in the cell, or 4.0 a nm²", "abbreviations": {"acac": "acetylacetonate, C5H7O2"}, "face": "CoSi₂(111)", "about": "Part of a network of reactions for the thermal atomic layer deposition of CoSi2 on itself. The slab was cut from the crystal at rev-vdW-DF2's lattice (a = 5.349 Å), and is 10.7 Å thick, with its lowest 50% of atoms held and Si outermost. In rev-vdW-DF2 it had the lowest surface energy of 18 endings of 9 low-index faces that aren't polar, each in its smallest cell, at chemical potentials midway between those of the film's equilibria with its two neighbouring solids. In rev-vdW-DF2's tests of this slab with Cl, CO and an adatom, a finer k-mesh than the energies' moved an energy of adsorption by up to 0.02 eV (1.6%), a wider cell (where the site was the same) by 0.01 eV (1.2%), and more held layers by 0.09 eV (7.5%), where the percentages are of those energies' mean size.", "method": "Plane-wave PAW DFT in our DFT code. rev-vdW-DF2 made the structures and vibrations, from starts that learned potentials proposed, and r²SCAN+rVV10, optB88-vdW and RPBE are single points on those structures. optB88-vdW is close kin to rev-vdW-DF2, so their agreement shows little. RPBE has no dispersion, so it binds large fragments too weakly, to the slab and to each other. A star marks what is adsorbed. Energies are electronic, with no zero-point energy unless they say so. PET-MAD ran with D3 dispersion. The slab is Co48Si96, with its lowest 72 atoms held, in a cell of 1.49 nm² by 30 Å, with a dipole correction. Its k-mesh is 2×2 shifted for structures and 3×3 shifted for energies, which are extrapolated from a Gaussian smearing of 0.2 eV. Each energy had a search for lower electronic states. rev-vdW-DF2's also tested for a magnet, and the other methods have spin only where it found one. In a bond or a structure the slab's atoms are marked (s) and the layer's (l), and z is from the slab's highest atom under the layer alone. Atoms count as bonded within 1.22 times the sum of their covalent radii plus 0.1 Å, and hollows of different stacking aren't told apart. Wavenumbers are with the slab held still, so by the reduced mass the stretch of a bond to one of its atoms is too low, by up to about half where that atom is much the lighter. The layer is held still too, so the stretch of a heavy atom's bond to one of its light atoms can be several times too low. The layer serves as the surface. Its atoms stay near their places in the lowest arrangement found in which all touch the slab, and none of the slab's moves by over about 1.8 Å. Each energy is taken against that layer alone. Whatever the equation names is added to the whole layer. Whether such a layer would form, or last at a process's temperature, isn't tested here.", "the_layer_alone_in_rev-vdW-DF2": {"copies_by_their_bonds": {"Si to 1 Co and 2 Si": 6}, "contacts_of_bonding_length_between_copies": {"Si–Si": 6}}, "known_errors": ["Against 9 binding energies of H, O and small molecules on Ru, Rh and Ir, derived from measurements, the mean absolute error was 0.33 eV (29% of the mean size) in rev-vdW-DF2, 0.49 (43%) in r²SCAN+rVV10, 0.33 (29%) in optB88-vdW and 0.29 (25%) in RPBE. In rev-vdW-DF2, all of them were too strong. RPBE's error is mostly that of NH₃ and two alkanes, which it binds too weakly or not at all. In rev-vdW-DF2, 7 differences between them of over 0.2 eV (0.61 on average) were 25% off, and 100% had the right sign. So rev-vdW-DF2 missed our pass mark (0.2 eV and 25%, with differences under 50% off and 85% right in sign). Trends between faces are barely tested. No measured case had a halogen, a precursor or a large ligand, or was on Mo or a compound.", "That check is of clean faces. Among spectators only two values were checked, water's binding among O on Ru and CO's barrier to burning among O on Rh (with 0.44 of a layer, against the measured 0.5), and the mean absolute error was 0.18 eV (20% of the mean size) in rev-vdW-DF2, 0.33 (37%) in r²SCAN+rVV10, 0.18 (21%) in optB88-vdW and 0.27 (30%) in RPBE. These are too few for a pass.", "A lower arrangement may exist. A fragment that is no step's reactant has seldom had such a start.", "Of 161 random states and tops on covered faces, a search twice as long from another seed found one lower by over 0.1 eV for 29 (18%), by 1.12 eV at most, and only a higher one for 25. It found one for 1 of the 2 that had none.", "In 14 random cases with no spin in the narrower cells, VASP's r²SCAN+rVV10 gave the saddles' heights over their two ends within 0.008 eV of this program's on average (1.0% of their mean size), and 0.04 eV at worst."], "search": "The learned potential PET-MAD relaxed 112 starts, and then 96 changes to the lowest. Another learned potential relaxed the lowest again, with more starts. DFT relaxed 4 of the proposed structures.", "reaction": "5 CH4(g) + 2 H2O(g) → acac* + 8.5 H2(g)", "its_energy_eV": {"covered": {"rev-vdW-DF2": 3.99, "r²SCAN+rVV10": 4.64, "optB88-vdW": 3.72, "RPBE": 5.82, "range": "2.10 eV, 46% of their mean size (0.92 eV without RPBE)", "signs": "agree"}, "clean": {"rev-vdW-DF2": 4.35, "r²SCAN+rVV10": 4.81, "optB88-vdW": 4.12, "RPBE": 6.26}}, "rise_from_the_clean_face_eV": {"rev-vdW-DF2": -0.36, "r²SCAN+rVV10": -0.16, "optB88-vdW": -0.4, "RPBE": -0.45, "range": "0.29 eV, 85% of their mean size (0.24 eV without RPBE)", "signs": "agree"}, "in_rev-vdW-DF2": {"bonded": "O to 1 Si (×2)", "bonded_on_the_clean_face": "O to 1 Si (×2)", "bonds_to_the_slab_Å": {"O6–Si(l)": [1.83], "O14–Si(l)": [1.78]}, "own_bonds_Å": {"C1–C5": 1.49, "C5–O6": 1.3, "C5–C7": 1.4, "C7–C9": 1.39, "C9–C10": 1.49, "C9–O14": 1.32}, "bader_charge_e": -0.93, "bader_charges_e": {"C1": 0.01, "C5": 0.7, "O6": -1.28, "C7": -0.02, "C9": 0.65, "C10": 0.02, "O14": -1.31}, "work_function_eV": {"the_layer_alone": 4.69, "with_it": 4.06}, "structure_Å": "C1 0.00 0.00 3.26; H2 0.01 0.90 3.89; H3 0.66 -0.77 3.68; H4 0.39 0.29 2.27; C5 -1.40 -0.48 3.10; O6 -2.30 0.44 2.87; C7 -1.75 -1.83 3.22; H8 -0.97 -2.58 3.34; C9 -3.08 -2.21 3.38; C10 -3.50 -3.59 3.75; H11 -4.11 -3.56 4.66; H12 -4.14 -4.00 2.95; H13 -2.64 -4.26 3.89; O14 -4.07 -1.35 3.25; Si(l) -3.90 0.01 2.10"}, "notes": ["Some of the clean face's values are from a cell of another width."], "doubts": ["Some of these results are doubtful; see the notes after them."], "notes_on_the_results": {"doubts": ["acac* moves an atom of the slab or the layer by 0.76 Å, so it doesn't simply lie on the face as that was cut."]}, "run_times": ["a search for a fragment's layers with the learned potential PET-MAD (179 atoms): 16,302 s on 16 vCPUs (Intel Xeon).", "anneals by molecular dynamics, and relaxations with a learned potential, and not DFT (150 atoms): 169 s on one shared H100.", "relaxations with a learned potential, and not DFT, 2 runs (150 to 164 atoms): 1 to 39 s each on one shared H100.", "rev-vdW-DF2 relaxation of a slab in our DFT code, 9 runs (150 to 164 atoms): 124 to 1,031 s each on 16 vCPUs (AMD EPYC, Intel Xeon).", "rev-vdW-DF2 single point on a slab in our DFT code, with a search for lower electronic states, 4 runs (150 to 164 atoms): 66 to 895 s each on 16 vCPUs (AMD EPYC).", "a search for a fragment's poses with the learned potential PET-MAD (164 atoms): 3,527 s on 16 vCPUs (Intel Xeon).", "r²SCAN+rVV10 single point on a slab in our DFT code, with a search for lower electronic states, 2 runs (150 to 164 atoms): 309 to 694 s each on 16 vCPUs (AMD EPYC, Intel Xeon).", "optB88-vdW single point on a slab in our DFT code, with a search for lower electronic states, 2 runs (150 to 164 atoms): 98 to 189 s each on 16 vCPUs (AMD EPYC).", "RPBE single point on a slab in our DFT code, with a search for lower electronic states, 2 runs (150 to 164 atoms): 72 to 80 s each on 16 vCPUs (AMD EPYC).", "rev-vdW-DF2 force constants of an adsorbate by finite differences in our DFT code, 3 runs (164 atoms): 1,047 to 1,592 s each on 16 vCPUs (AMD EPYC, Intel Xeon)."]}